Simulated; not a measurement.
{"formula": "Cs8Sb2Se", "space_group": "Immm", "property": "refractive index and optical absorption", "method": {"name": "r²SCAN+rVV10 by independent particles, moved to HSE06's gap, without excitons, local fields, phonons or spin–orbit coupling", "program": "dft", "known_error": "In our tests on 54 crystals with direct gaps over 1.2 eV, it missed the refractive index measured below the gap by 3% on average, while Abbe numbers were about a quarter too high, and absorption near the edge was often only half the measured."}, "notes": ["If p, d or f levels of Sb form a band edge, spin–orbit coupling mixes them, which can brighten a weak or forbidden transition, though not one that parity forbids, and can shrink the spread between polarisations.", "The onsets share the error of HSE06's gap. In our tests on 150 semiconductors to which it gave 1 to 4 eV, HSE06 missed the measured gap by 0.3 eV on average, and was up to about 1 eV too narrow in ionic ones.", "The remaining notes are on the crystal's structure and ground state.", "Without spin–orbit coupling, a narrow gap in r²SCAN+rVV10 of a compound of Sb, Te, Hg or Tl can be too wide as well as too narrow."], "caution": "Some of these results are doubtful; see the notes after them.", "structure": {"cell": {"a": 6.332, "b": 8.668, "c": 19.121}, "sites": [["Cs", "4g", 0, 0.2556, 0], ["Cs", "4i", 0, 0, 0.1905], ["Cs", "8l", 0, 0.2435, 0.356], ["Sb", "4j", 0.5, 0, 0.3213], ["Se", "2b", 0, 0.5, 0.5]], "relaxed_in": "r²SCAN+rVV10", "starting_structure": "a calculated one from the Alexandria database"}, "values": {"refractive_index_at_long_wavelengths": 2.44, "electronic_permittivity": 5.97, "refractive_index_at_589_nm": 3.26, "refractive_index_at_589_nm_by_polarisation": {"along a": 2.96, "along b": 2.88, "along c": 3.88}, "birefringence_at_long_wavelengths": 0.107, "birefringence_at_589_nm": 1.001, "abbe_number": null, "onset_of_direct_absorption_at_1_per_μm_eV": 1.56, "onset_above_band_gap_eV": 0.48, "onset_of_direct_absorption_at_10_per_μm_eV": 2.08, "direct_absorption_at_589_nm_per_μm": 12, "efficiency_of_an_ideal_solar_cell_0.5_μm_thick_by_direct_absorption_percent": 20.8}, "ground_state": {"method": "r²SCAN+rVV10", "program": "dft", "energy_above_hull_meV_per_atom": 14, "magnetic_order": "none"}, "notes_on_the_results": {"notes": ["Every transition is moved up by 0.36 eV, which makes the least direct gap 1.33 eV, as in HSE06. The band gap in HSE06 is 1.08 eV, and without phonons nothing is absorbed between the two.", "The transition across r²SCAN+rVV10's least direct gap, at Γ, is weak: its Kane energy 2|p|²/m is 0.44 eV, as a mean over polarisations (1.3 along a, 0.00 along b and 0.00 along c). The first transition at that point whose mean Kane energy is 1 eV or more lies 0.36 eV higher.", "Some polarisation reaches 1 per μm at 1.37 eV, and at 1.60 eV all of them do, a spread of 0.23 eV. By axis, it is first reached at 1.37 eV along a, 1.59 eV along b and 1.60 eV along c.", "Up to 8 eV, the mean ε₂, smoothed by 0.1 eV, has peaks of 8.4 at 3.0 eV and 5.6 at 4.3 eV.", "Light of 589 nm lies above the direct gap, so the index there is the real part of a complex one, which we haven't tested and which can change fast with the wavelength. The mean index rises by 0.2216 from 656 to 486 nm, for an Abbe number of 10.2, which doesn't count, since the crystal absorbs at or near those wavelengths.", "Sunlight (AM1.5G) offers 44.6 mA/cm² above the band gap of 1.08 eV, of which a film 500 nm thick on a mirror, with no reflection at its front, absorbs 29.2 by direct transitions. With only the radiative loss of a perfect absorber with that gap, a film's efficiency would be 20.8%.", "Spin–orbit coupling, which is left out, narrows the least direct gap by 0.09 eV, and may move the onsets by as much."]}, "run_times": {"this_property": ["HSE06 single point with band energies (11 atoms, 36 k-points, bands at 4 k-points): 26 s on 32 vCPUs (Intel Xeon).", "r²SCAN+rVV10 single point with independent-particle optics (11 atoms, 64 k-points, 32-point k-mesh for the optics, 145 bands, k·p interpolation between the k-points): 2.5 min on 4 vCPUs (Intel Xeon).", "r²SCAN+rVV10 single point with independent-particle optics (11 atoms, 64 k-points, 1 k-point for the optics, 22 empty bands): 72 s on 4 vCPUs (Intel Xeon).", "Together these used 29 vCPU-minutes."]}}